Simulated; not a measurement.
{"formula": "Cu2Ti3O8", "space_group": "C2/m", "property": "effective masses", "method": {"name": "r²SCAN without spin–orbit coupling or phonons, as the bare bands' conductivity masses, averaged over each edge's carriers at 300 K", "program": "The DFT code and BoltzTraP2 26.3.1"}, "notes": ["A carrier's mass is the harmonic mean over directions.", "The distance to the next band is the least at one k-point, among the states within 0.1 eV of the edge.", "The moments are held in their order, which a real crystal may have lost at 300 K. Another order, even of nearly the same energy, can halve or double a heavy mass.", "Coordinates of k are in the reciprocal axes of the conventional cell.", "The remaining notes are on the crystal's structure and ground state.", "r²SCAN can choose the wrong magnetic order, or give one to a crystal that really has none."], "caution": "Some of these results are doubtful; see the notes after them.", "values": {"electron_mass_mₑ": 4.4, "electron_masses_by_direction_mₑ": {"at 28° from the normal to the bc plane": 3.0, "along b": 3.4, "at 28° from c": 18}, "electron_density_of_states_mass_mₑ": 8.2, "effective_density_of_conduction_states_at_300_K_per_cm3": 5.9e+20, "conduction_bottom_at": "near k = (0.98, 0.33, −0.5)", "distance_to_the_next_conduction_band_of_its_spin_eV": 1.2, "hole_mass_mₑ": 6.1, "hole_masses_by_direction_mₑ": {"at 23° from c": 3.1, "at 23° from the normal to the bc plane": 8.5, "along b": 20}, "hole_density_of_states_mass_mₑ": 7.0, "effective_density_of_valence_states_at_300_K_per_cm3": 4.6e+20, "valence_top_at": "zone-boundary point k = (0, 0, 0.5)", "distance_to_the_next_valence_band_of_its_spin_eV": 0.21}, "structure": {"cell": {"a": 9.653, "b": 5.802, "c": 5.111, "beta": 99.87}, "sites": [["Cu", "4i", 0.2796, 0, 0.9476], ["Ti", "2a", 0, 0, 0], ["Ti", "4h", 0, 0.263, 0.5], ["O", "4i", 0.0989, 0, 0.3549], ["O", "4i", 0.3956, 0, 0.6197], ["O", "8j", 0.1223, 0.2313, 0.8634]], "relaxed_in": "r²SCAN", "starting_structure": "a calculated one from the Open Quantum Materials Database"}, "ground_state": {"method": "r²SCAN", "program": "dft", "energy_above_hull_meV_per_atom": 92, "magnetic_order": "antiferromagnetic"}, "notes_on_the_results": {"notes": ["HSE06 puts the valence top near k = (0, 0.65, 0), so the holes' masses may differ from these.", "The gap of these bands, 1.16 eV, is well under HSE06's, 3.61, but HSE06 can overstate the gaps of such compounds, so either may be the nearer.", "The remaining notes are on the crystal's structure and ground state.", "Without a U, the gap in r²SCAN of a compound with moments on an open d shell can be several times too narrow."], "on_the_method": {"known_error": "We have no test on magnets or on bands as narrow as its electrons' and holes', whose masses depend strongly on the functional, and whose real carriers often hop as small polarons."}}, "run_times": {"this_property": ["r²SCAN single point with band energies, 5 runs (13 atoms, 288 k-points, spin-polarised): from 27 s (bands at 1 k-point) to 67 s (bands at 294 k-points) on 16 vCPUs (AMD EPYC), summing to 4.1 min.", "BoltzTraP2, band interpolation and Boltzmann transport (13 atoms, 6 bands, 370 irreducible k-points): 6 s on 4 vCPUs (Intel Xeon).", "Together these used 66 vCPU-minutes."]}}